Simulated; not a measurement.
{"formula": "SrTiTeO6", "space_group": "P312", "property": "Seebeck coefficient against doping and temperature", "of": {"carriers": "electrons"}, "method": {"name": "Boltzmann equation at a constant relaxation time, on r²SCAN's bands with spin–orbit coupling", "program": "The DFT code and BoltzTraP2 26.3.1", "known_error": "In our only tests with gaps over 1 eV in r²SCAN, on three oxides and TiCoSb, whose gaps reach 2.2 eV, it fell short of all 14 measured coefficients, typically by a third."}, "notes": ["BoltzTraP2 interpolated the bands from 56 k-points that symmetry leaves distinct, and misses further points near the edges by about 2 meV.", "Each mass is that of one parabolic band with as many electrons and the same conductivity or Seebeck coefficient.", "The values without an axis are for grains of all orientations side by side.", "While one sign of carrier conducts, the coefficient depends on how the relaxation time changes with energy, and not on its length. The second set of values has scattering in proportion to the density of states, which in doped crystals missed measurements by more, nearly always falling short, and sometimes had the wrong sign.", "The highest power factor is sought among the dopings of 10¹⁷ to 10²¹ per cm³ that give the coefficient the carriers' own sign, and leave the Fermi level within 0.5 eV of the gap.", "Doping only moves the Fermi level in the static crystal's bands, which is crude at 10²¹ per cm³. Phonon drag and polarons are left out, and whether the crystal can be so doped or so heated isn't calculated.", "The remaining notes are on the crystal's structure and ground state.", "In a wide-gap oxide of Ti, V, Nb, Ta, Mo or W, the gap in r²SCAN is typically 0 to 15% below the measured edge of absorption, by our tests."], "values": {"net_doping_per_cm3": [1e+18, 1e+19, 1e+20, 1e+21], "seebeck_coefficient_microvolt_per_K": {"300 K": [-507, -312, -139, -39], "600 K": [-609, -412, -223, -73], "900 K": [-664, -466, -272, -100]}, "seebeck_coefficient_with_scattering_by_density_of_states_microvolt_per_K": {"300 K": [-445, -251, -85, -21], "600 K": [-539, -342, -156, -35], "900 K": [-597, -399, -207, -53]}, "seebeck_coefficient_by_axis_microvolt_per_K": {"a": {"300 K": [-509, -314, -141, -41], "600 K": [-612, -415, -226, -75], "900 K": [-668, -470, -276, -102]}, "c": {"300 K": [-491, -295, -116, 11], "600 K": [-566, -368, -174, -3], "900 K": [-607, -409, -212, -28]}}, "conductivity_over_relaxation_time_1e18_per_ohm_m_s": {"300 K": [0.029, 0.29, 2.7, 19], "600 K": [0.025, 0.25, 2.4, 18], "900 K": [0.022, 0.21, 2.1, 16]}, "conductivity_over_relaxation_time_by_axis_1e18_per_ohm_m_s": {"a": {"300 K": [0.04, 0.4, 3.8, 28], "600 K": [0.035, 0.35, 3.4, 26], "900 K": [0.03, 0.3, 3.0, 23]}, "c": {"300 K": [0.008, 0.079, 0.68, 1.7], "600 K": [0.0055, 0.054, 0.48, 1.6], "900 K": [0.0037, 0.036, 0.33, 1.4]}}, "fermi_level_above_the_conduction_band_bottom_eV": {"300 K": [-0.09, -0.02, 0.06, 0.24], "600 K": [-0.24, -0.12, 0.02, 0.23], "900 K": [-0.41, -0.23, -0.04, 0.21]}, "conductivity_mass_in_electron_masses": {"300 K": [0.96, 0.97, 1.0, 1.5], "600 K": [1.1, 1.1, 1.2, 1.6], "900 K": [1.3, 1.3, 1.4, 1.7]}, "seebeck_mass_in_electron_masses": {"300 K": [1.1, 1.1, 1.2, 1.3], "600 K": [1.2, 1.2, 1.3, 1.3], "900 K": [1.3, 1.3, 1.3, 1.2]}, "highest_power_factor_over_relaxation_time_1e10_W_per_m_K2_s": {"300 K": 5.3, "600 K": 14, "900 K": 20}, "doping_at_that_power_factor_per_cm3": {"300 K": 1e+20, "600 K": 3e+20, "900 K": 4e+20}, "seebeck_coefficient_at_that_power_factor_microvolt_per_K": {"300 K": -121, "600 K": -146, "900 K": -167}, "gap_of_these_bands_eV": 3.1}, "structure": {"cell": {"a": 5.198, "c": 5.355}, "sites": [["Sr", "1a", 0, 0, 0], ["Ti", "1d", "1/3", "2/3", 0.5], ["Te", "1f", "2/3", "1/3", 0.5], ["O", "6l", 0.3852, 0.006, 0.7019]], "relaxed_in": "r²SCAN", "starting_structure": "a calculated one, made by putting other elements into a structure from the Materials Project or the Crystallography Open Database and relaxing it with the learned potential PET-OMat"}, "ground_state": {"method": "r²SCAN", "program": "dft", "energy_above_hull_meV_per_atom": 0, "magnetic_order": "none"}, "notes_on_the_results": {"notes": ["The bands have a gap of 3.10 eV, against a gap of 3.09 eV without spin–orbit coupling.", "Within 0.3 eV of their bottom, the conduction bands have minima at Γ (one valley)."]}, "run_times": {"this_property": ["r²SCAN+SOC single point with band energies, 2 runs (9 atoms, 81 k-points): 8 s (bands at 44 k-points) and 8 s (bands at 52 k-points) on 16 vCPUs (AMD EPYC).", "BoltzTraP2, band interpolation and Boltzmann transport (9 atoms, 20 bands, 56 irreducible k-points): 13 s on 4 vCPUs (Intel Xeon).", "BoltzTraP2, band interpolation and search for valleys (9 atoms, 20 bands, 56 irreducible k-points): 3 s on 4 vCPUs (Intel Xeon).", "Together these used 5.3 vCPU-minutes."]}}